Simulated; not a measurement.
{"formula": "Hf4AuGaN2", "space_group": "P-6m2", "property": "optical response and colour of a metal", "method": {"name": "r²SCAN", "program": "dft", "known_error": "In our tests on 21 metals, its reflectance near 633 nm missed the measured one by 4 percentage points in the median, but by 19 to 28 in copper, TiN and AuAl₂, and in an earlier test by 38 in VN."}, "notes": ["The spectrum is that of independent particles, without local fields or spin–orbit coupling. The free electrons' damping isn't calculated, but taken as 0.1 eV. The transitions between bands are smeared by 0.1 eV, and their lifetimes, which would smooth peaks and dips, are left out.", "A reflectance is a flat surface's at normal incidence, and the colour is that of its mirror reflection in daylight. They and ε are means over polarisations. The film is free-standing and has that mean ε, and the sunlight is AM1.5G. The sphere is far smaller than the wavelength, and a value for a range is a mean over photon energy.", "The lowest plasmon is taken as the first energy at which ε₁ rises through zero with an ε₂ under 2, or under 5 if that zero is sharp. The strongest peak of energy loss can lie far higher. Over 8 eV ε₁ often grazes zero, so the plasmon can be many eV wide, and another zero could have counted. Its energy hasn't been tested against measurement."], "structure": {"cell": {"a": 3.232, "c": 13.82}, "sites": [["Hf", "2g", 0, 0, 0.3419], ["Hf", "2h", "1/3", "2/3", 0.1614], ["Au", "1a", 0, 0, 0], ["Ga", "1d", "1/3", "2/3", 0.5], ["N", "2i", "2/3", "1/3", 0.2504]], "relaxed_in": "r²SCAN", "starting_structure": "a calculated one from the Open Quantum Materials Database"}, "values": {"unscreened_plasma_energy_of_free_electrons_eV": 3.77, "least_unscreened_plasma_energy_over_polarisations_eV": 2.14, "polarisation_of_plasmon_and_onset": "across c", "lowest_plasmon_eV": 15.42, "interband_onset_eV": null, "reflectance_percent": {"450 nm": 50, "550 nm": 53, "633 nm": 56, "650 nm": 57}, "permittivity_at_633_nm": {"ε1": -1.7, "ε2": 22}, "interband_ε2": {"0.5 eV": 41, "0.75 eV": 35, "1 eV": 35, "1.25 eV": 34, "1.5 eV": 30, "2 eV": 21, "3 eV": 12, "5 eV": 5.4}, "plasmonic_quality_−ε1/ε2_at_633_nm": 0.08, "colour_CIELAB": {"L*": 79, "a*": 0, "b*": 3, "C*": 3}, "sunlight_absorbed_by_an_opaque_piece_percent": 43, "daylight_through_a_10_nm_film_percent": 24, "width_of_hyperbolic_range_eV": 0.0, "absorption_of_a_small_sphere_in_water_um2_per_um3": {"400 to 700 nm": 16, "700 to 1350 nm": 4.4}, "mean_interband_ε2_from_800_to_2500_nm": 35}, "ground_state": {"method": "r²SCAN", "program": "dft", "energy_above_hull_meV_per_atom": 65, "magnetic_order": "none"}, "notes_on_the_results": {"notes": ["The free electrons' plasma energy is 3.77 eV (4.4 across c and 2.1 along c). The plasmon is given for light polarised across c, where the crystal conducts best. That polarisation's ε₁ first rises through zero at 0.75 eV, but with an ε₂ of 37 that is too damped to count as a plasmon. The lowest zero that is sharp, or has little loss, is the plasmon at 15.42 eV.", "Up to 8 eV, the mean ε₂ of the transitions between bands has a local peak of 40 at 0.6 eV. For light polarised across c, the ε₂ of the transitions between bands is already over 1 at 0.3 eV, the lowest energy that is looked at, so no onset is given. A clear window, in which it stays under 1 just above the plasmon, is looked for only where the plasmon lies under 5 eV.", "At 633 nm, by axis, ε is −3.2 + 22i across c and 1.2 + 21i along c. Depending on the polarisation, it reflects 58% across c and 54% along c, a contrast of 4 points.", "Between 0.5 and 5 eV, a small sphere of it in water absorbs with its most prominent peak at 4.36 eV, where its cross-section for each volume is 67 μm² per μm³ and ε is −1.9 + 5.3i for the polarisation that absorbs most. The sphere's plasmon needs ε₁ near −3.5 and a small ε₂.", "From 1.37 eV to 3.52 eV, ε₁ is negative for one polarisation and positive for another, and that is the widest of several such stretches. But to count as hyperbolic it has to be larger in size than ε₂ in both, and no such range is 0.05 eV wide. Within that stretch it comes nearest at 2.48 eV, where ε is −6.0 + 16i across c and 5.7 + 16i along c."]}, "run_times": {"this_property": ["r²SCAN single point with independent-particle optics (8 atoms, 676 k-points, 133 bands, k·p interpolation between the k-points): 93 s on 4 vCPUs (AMD EPYC)."]}}